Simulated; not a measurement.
{"formula": "Ba2CaCuMn2F14", "space_group": "C2/c", "property": "band gap", "method": {"name": "HSE06, without phonons or spin–orbit coupling", "program": "dft", "known_error": "In our tests on 44 magnetic insulators of 3d metals, HSE06 missed the measured gap, mostly an edge of absorption, by 0.7 eV on average, and was usually too wide."}, "notes": ["The least direct gap is taken within one spin.", "Excitations within a partly filled d shell can absorb light far below this gap.", "Coordinates of k are in the reciprocal axes of the conventional cell.", "The remaining notes are on the crystal's structure and ground state.", "r²SCAN+U can choose the wrong magnetic order, or give one to a crystal that really has none."], "caution": "The crystal's structure or ground state is in some doubt; see the notes after the results.", "structure": {"cell": {"a": 13.675, "b": 5.396, "c": 14.865, "beta": 93.56}, "sites": [["Ba", "8f", 0.1883, 0.441, 0.1252], ["Ca", "4e", 0, 0.926, 0.25], ["Cu", "4a", 0, 0, 0], ["Mn", "8f", 0.122, 0.4813, 0.3776], ["F", "8f", 0.0047, 0.4263, 0.6566], ["F", "8f", 0.0532, 0.0694, 0.1179], ["F", "8f", 0.0825, 0.2857, 0.49], ["F", "8f", 0.1212, 0.2192, 0.2939], ["F", "8f", 0.1377, 0.2382, 0.9537], ["F", "8f", 0.1609, 0.2765, 0.7724], ["F", "8f", 0.2493, 0.0849, 0.5922]], "relaxed_in": "r²SCAN+U (U = 1.7 eV on Mn)", "starting_structure": "a calculated one from the Materials Project"}, "values": {"band_gap_eV": 3.85, "gap_type": "indirect, but nearly direct", "valence_top_at": "Γ", "conduction_bottom_at": "zone-boundary point k = (1, 0, 0)", "least_direct_gap_eV": 3.87, "least_direct_gap_at": "Γ", "sizes_of_the_largest_moments_within_atomic_spheres_μB": {"Mn": 3.26, "Cu": 0.82}}, "ground_state": {"method": "r²SCAN+U", "program": "dft", "energy_above_hull_meV_per_atom": 0, "band_gap_eV": 1.71, "magnetic_order": "ferrimagnetic", "kind_of_order_is_decided_in_this_method": false}, "notes_on_the_results": {"notes": ["Both edges belong to the majority spin.", "The remaining notes are on the crystal's structure and ground state.", "The magnetic order is undecided, since the lowest states are too close to rank with confidence."]}, "run_times": {"this_property": ["HSE06 single point with band energies (40 atoms, 15 k-points, bands at 5 k-points, spin-polarised): 87 s on 32 vCPUs (AMD EPYC)."]}}